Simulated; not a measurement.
{"formula": "La5Co2Pt", "space_group": "I4/mcm", "property": "relaxed structure and formation energy", "method": {"name": "r²SCAN", "program": "dft", "known_error": "On magnetic metals in our tests, it missed measured formation enthalpies by 0.08 eV per atom and volumes by 2% on average. Its competing phases and elements may have used any of our builds. Put on one zero, their energies agreed within 0.13 meV per atom in nine of ten, but about one magnetic run in fifty ended in another state."}, "notes": ["A learned potential took the relaxation's first steps, and DFT finished it. No distortion of lower symmetry was looked for, except any that an order of spins or orbitals brings, so the crystal may be unstable against one.", "The values with spin–orbit coupling rest on a further run, with no atom moved and the spins started along c. All the others leave it out.", "The hull is built from a list of measured and predicted phases of these elements, in the same method. Most of those were relaxed by a learned potential and then loosely by DFT, which in a few left the potential's cell as it was.", "In our tests the cohesive energies of 22 transition metals missed by 0.4 eV per atom on average, and a compound carries its elements' errors in proportion.", "The states at the Fermi level are averaged over about 0.1 eV.", "A label such as La1 counts that element's sites, in the structure's order.", "The formation energy is relative to double hcp La, ferromagnetic fcc Co (lower in r²SCAN than its usual form) and fcc Pt.", "Our list of phases has no other structure of this formula, so none was compared.", "r²SCAN puts the magnetic metals Cr, Fe and Co too low in energy beside many of their compounds, so one that has been made can seem unstable, most of all where that element is among its competing phases. In our tests, the formation energies of CoSb, Co₂P, Zr₂Co, HfCo₂, FeGe, FeSi and Cr₃Si lay about 0.1 to 0.2 eV per atom above measured ones, but those of Pt's alloys with Cr or Fe (CrPt₃, FePt, FePt₃ and Fe₃Pt) lay about as far below."], "caution": "Some of these results are doubtful; see the notes after them.", "values": {"formation_energy_eV_per_atom": -0.281, "energy_above_hull_meV_per_atom": 108, "cohesive_energy_eV_per_atom": 4.63, "band_gap_eV": 0.0, "states_at_fermi_level_per_eV_per_atom": 0.79, "unenhanced_sommerfeld_coefficient_mJ_per_K2_per_mol_of_atoms": 1.87, "density_g_per_cm3": 8.22, "volume_Å3_per_atom": 25.43, "magnetic_order": "antiferromagnetic", "kind_of_order_is_decided_in_this_method": true, "net_moment_μB_per_formula_unit": 0.0, "formation_energy_with_spin_orbit_eV_per_atom": -0.277, "band_gap_with_spin_orbit_eV": 0.0, "states_at_fermi_level_with_spin_orbit_per_eV_per_atom": 0.81, "dimensions_of_bonding": 3, "is_polar": false, "nearest_neighbours_Å": {"Co–Co": 2.81, "La–Co": 2.89, "La–Pt": 3.25}, "neighbours": {"La1": "4 Co at 2.96 Å, 8 La at 3.42 Å and 2 Pt at 3.56 Å", "La2": "3 Co (1 at 2.89 and 2 at 2.99 Å), 2 Pt at 3.25 Å and 9 La at 3.42 to 3.98 Å", "Co": "1 Co at 2.81 Å and 8 La (2 at 2.89, 2 at 2.96 and 4 at 2.99 Å)", "Pt": "10 La (8 at 3.25 and 2 at 3.56 Å)"}, "lowest_mixture_of_other_formulas": [{"formula": "LaCo", "space_group": "P6_3/mmc", "share_of_atoms": 0.444, "formation_energy_eV_per_atom": -0.07, "structure_is_from": "our own calculations"}, {"formula": "La7Pt3", "space_group": "P6_3mc", "share_of_atoms": 0.417, "formation_energy_eV_per_atom": -0.844, "structure_is_from": "the Materials Project"}, {"formula": "La4Co", "space_group": "I4_1/amd", "share_of_atoms": 0.139, "formation_energy_eV_per_atom": -0.05, "structure_is_from": "Alexandria"}], "energy_above_that_mixture_meV_per_atom": 108}, "structure": {"cell": {"a": 7.558, "c": 14.245}, "sites": [["La", "4c", 0, 0, 0], ["La", "16l", 0.168, 0.668, 0.1362], ["Co", "8h", 0.3688, 0.8688, 0], ["Pt", "4a", 0, 0, 0.25]], "relaxed_in": "r²SCAN", "before_relaxation": {"source": "a calculated one from the Alexandria database", "space_group": "I4/mcm", "cell": {"a": 7.568, "c": 14.296}, "sites": [["La", "4c", 0, 0, 0], ["La", "16l", 0.1708, 0.6708, 0.1361], ["Co", "8h", 0.3719, 0.8719, 0], ["Pt", "4a", 0, 0, 0.25]]}}, "notes_on_the_results": {"notes": ["DFT often gives a metal weak moments that the real one lacks, so this one's may not be real."]}, "run_times": {"relaxation_and_ground_state": ["The learned potential PET-OMat, first guess at the structure, which DFT may not use (16 atoms): 12 s on 4 vCPUs (AMD EPYC).", "r²SCAN single point, 6 runs (16 atoms): from 12 s (75 k-points, light settings) to 50 s (75 k-points, spin-polarised, light settings) on 4 vCPUs (AMD EPYC), summing to 3.5 min.", "r²SCAN single point, 10 runs: from 14 s (16 atoms, 75 k-points, spin-polarised, light settings) to 3.1 min (32 atoms, 64 k-points, spin-polarised, light settings) on 16 vCPUs, summing to 13 min.", "r²SCAN relaxation, 3 runs: from 19 s (16 atoms, 5×5×5 k-mesh, 6 steps) to 1.7 min (32 atoms, 75 k-points, spin-polarised, 5 steps) on 16 vCPUs (AMD EPYC), summing to 2.4 min.", "r²SCAN single point with band energies (32 atoms, 128 k-points, bands at 58 k-points, spin-polarised): 3.2 min on 16 vCPUs (AMD EPYC).", "r²SCAN single point with density of states (32 atoms, 32 k-points, 256-point k-mesh for the density of states, spin-polarised): 1.8 min on 16 vCPUs (AMD EPYC).", "r²SCAN+SOC single point with density of states (32 atoms, 32 k-points, 256-point k-mesh for the density of states): 6.3 min on 16 vCPUs (AMD EPYC).", "Together these used 7.3 vCPU-hours."]}}